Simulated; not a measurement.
{"formula": "ZrNiH", "space_group": "Cmcm", "property": "optical response and colour of a metal", "method": {"name": "r²SCAN", "program": "dft", "known_error": "In our tests on 21 metals, its reflectance near 633 nm missed the measured one by 4 percentage points in the median, but by 19 to 28 in copper, TiN and AuAl₂, and in an earlier test by 38 in VN."}, "notes": ["The spectrum is that of independent particles, without local fields or spin–orbit coupling. The free electrons' damping isn't calculated, but taken as 0.1 eV. The transitions between bands are smeared by 0.1 eV, and their lifetimes, which would smooth peaks and dips, are left out.", "A reflectance is a flat surface's at normal incidence, and the colour is that of its mirror reflection in daylight. They and ε are means over polarisations. The film is free-standing and has that mean ε, and the sunlight is AM1.5G. The sphere is far smaller than the wavelength, and a value for a range is a mean over photon energy.", "The lowest plasmon is taken as the first energy at which ε₁ rises through zero with an ε₂ under 2, or under 5 if that zero is sharp. The strongest peak of energy loss can lie far higher. Over 8 eV ε₁ often grazes zero, so the plasmon can be many eV wide, and another zero could have counted. Its energy hasn't been tested against measurement."], "values": {"unscreened_plasma_energy_of_free_electrons_eV": 4.63, "least_unscreened_plasma_energy_over_polarisations_eV": 2.7, "polarisation_of_plasmon_and_onset": "along a", "lowest_plasmon_eV": 13.08, "interband_onset_eV": null, "reflectance_percent": {"450 nm": 51, "550 nm": 58, "633 nm": 57, "650 nm": 57}, "permittivity_at_633_nm": {"ε1": -1.7, "ε2": 22}, "interband_ε2": {"0.5 eV": 50, "0.75 eV": 38, "1 eV": 30, "1.25 eV": 25, "1.5 eV": 24, "2 eV": 21, "3 eV": 12, "5 eV": 8.6}, "plasmonic_quality_−ε1/ε2_at_633_nm": 0.08, "colour_CIELAB": {"L*": 80, "a*": -3, "b*": 5, "C*": 6}, "sunlight_absorbed_by_an_opaque_piece_percent": 41, "daylight_through_a_10_nm_film_percent": 22, "width_of_hyperbolic_range_eV": 0.0, "absorption_of_a_small_sphere_in_water_um2_per_um3": {"400 to 700 nm": 16, "700 to 1350 nm": 5.1}, "mean_interband_ε2_from_800_to_2500_nm": 32}, "structure": {"cell": {"a": 3.354, "b": 10.476, "c": 3.91}, "sites": [["Zr", "4c", 0, 0.1416, 0.25], ["Ni", "4c", 0, 0.4313, 0.25], ["H", "4c", 0, 0.7687, 0.25]], "relaxed_in": "r²SCAN", "starting_structure": "a calculated one from the Materials Project"}, "ground_state": {"method": "r²SCAN", "program": "dft", "energy_above_hull_meV_per_atom": 82, "magnetic_order": "none"}, "notes_on_the_results": {"notes": ["The free electrons' plasma energy is 4.63 eV (5.7 along a, 2.7 along b and 5.0 along c). The plasmon is given for light polarised along a, where the crystal conducts best. That polarisation's ε₁ first rises through zero at 7.37 eV, but with an ε₂ of 4.7 that is too damped to count as a plasmon. With such a loss a zero counts only if its width is under a fifth of its energy, and this one's width is more than that energy. The lowest zero that is sharp, or has little loss, is the plasmon at 13.08 eV.", "For light polarised along a, the ε₂ of the transitions between bands is already over 1 at 0.3 eV, the lowest energy that is looked at, so no onset is given. A clear window, in which it stays under 1 just above the plasmon, is looked for only where the plasmon lies under 5 eV.", "At 633 nm, by axis, ε is −8.9 + 22i along a, 3.5 + 24i along b and 0.25 + 19i along c. Depending on the polarisation, it reflects 64% along a, 54% along b and 53% along c, a contrast of 11 points.", "The absorption of a small sphere of it in water has no strong, clear peak between 0.5 and 5 eV, but rises to 60 μm² per μm³ by 5 eV. The sphere's plasmon needs ε₁ near −3.5 and a small ε₂.", "From 0.52 eV to 2.27 eV, ε₁ is negative for one polarisation and positive for another, and that is the widest of several such stretches. But to count as hyperbolic it has to be larger in size than ε₂ in both, and no such range is 0.05 eV wide. Within that stretch it comes nearest at 1.08 eV, where ε is −25 + 38i along a, 15 + 27i along b and −13 + 25i along c."]}, "run_times": {"this_property": ["r²SCAN single point with independent-particle optics (6 atoms, 864 k-points, 44 empty bands): 12 min on 4 vCPUs (AMD EPYC)."]}}